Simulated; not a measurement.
{"formula": "C18H18N4O8S2Zn", "space_group": "P-1", "property": "effective masses", "method": {"name": "r²SCAN+rVV10 without spin–orbit coupling or phonons, as the bare bands' conductivity masses, averaged over each edge's carriers at 300 K", "program": "The DFT code and BoltzTraP2 26.3.1"}, "notes": ["A carrier's mass is the harmonic mean over directions.", "The distance to the next band is the least at one k-point, among the states within 0.1 eV of the edge.", "A density-of-states mass gives the effective density of states at 300 K, and can lie under the conductivity mass where a band isn't parabolic.", "Values are capped at 50 mₑ. A heavier mass is only rough, and the interpolation's noise can make it far too light.", "Coordinates of k are in the reciprocal axes of the conventional cell.", "The remaining notes are on the crystal's structure and ground state.", "In a crystal of molecules, the gap in r²SCAN+rVV10 was typically 35 to 45% narrower than by G₀W₀ in our tests."], "caution": "Some of these results are doubtful; see the notes after them.", "structure": {"cell": {"a": 6.186, "b": 6.727, "c": 12.505, "alpha": 101.95, "beta": 95.27, "gamma": 106.49}, "sites": [["N", "2i", 0.0419, 0.9272, 0.832], ["N", "2i", 0.1102, 0.3091, 0.5876], ["H", "2i", 0.0818, 0.7089, 0.0845], ["H", "2i", 0.2188, 0.7037, 0.9878], ["H", "2i", 0.254, 0.6255, 0.2353], ["H", "2i", 0.2983, 0.2519, 0.4161], ["H", "2i", 0.2864, 0.3516, -0.0212], ["H", "2i", 0.3054, 0.1486, 0.2139], ["H", "2i", 0.3934, 0.9997, 0.8617], ["H", "2i", 0.4299, 0.9043, 0.6633], ["H", "2i", 0.3978, 0.3542, 0.0983], ["Zn", "1a", 0, 0, 0], ["C", "2i", 0.0565, 0.3605, 0.6907], ["C", "2i", 0.0667, 0.8179, 0.6064], ["C", "2i", 0.0717, 0.7537, 0.4883], ["C", "2i", 0.1421, 0.1945, 0.3569], ["C", "2i", 0.146, 0.1385, 0.2448], ["C", "2i", 0.1704, 0.661, 0.3056], ["C", "2i", 0.2351, 0.4436, 0.7915], ["C", "2i", 0.2438, 0.942, 0.7976], ["C", "2i", 0.2627, 0.8895, 0.6866], ["O", "2i", 0.1615, 0.4603, 0.8841], ["O", "2i", 0.1918, 0.8037, 0.0504], ["O", "2i", 0.3086, 0.2584, 0.0269], ["O", "2i", 0.4404, 0.495, 0.7807], ["S", "2i", 0.3211, 0.7459, 0.4355]], "relaxed_in": "r²SCAN+rVV10", "starting_structure": "a measured one from the Crystallography Open Database"}, "values": {"electron_mass_mₑ": 23, "electron_masses_by_direction_mₑ": {"at 11° from [1−10]": 11, "at 16° from [110]": 30, "at 4° from the normal to the ab plane": "over 50"}, "electron_density_of_states_mass_mₑ": 15, "effective_density_of_conduction_states_at_300_K_per_cm3": 1.4e+21, "conduction_bottom_at": "near k = (0.13, −0.5, 0.08)", "distance_to_the_next_conduction_band_eV": 0.06, "hole_mass_mₑ": 5.8, "hole_masses_by_direction_mₑ": {"at 4° from b": 2.2, "at 11° from the normal to the bc plane": 18, "normal to the ab plane": "over 50"}, "hole_density_of_states_mass_mₑ": 6.3, "effective_density_of_valence_states_at_300_K_per_cm3": 3.9e+20, "valence_top_at": "Γ", "distance_to_the_next_valence_band_eV": 0.33}, "ground_state": {"method": "r²SCAN+rVV10", "program": "dft", "energy_above_hull_meV_per_atom": 196, "magnetic_order": "none"}, "notes_on_the_results": {"notes": ["Electrons, whose edge lies at a point near k = (0.13, −0.5, 0.08): 10.9 mₑ at 11° from [1−10], 29.5 at 16° from [110] and 140 at 4° from the normal to the ab plane, with a harmonic mean of 22.5. Their density-of-states mass, with all bands and valleys, is 14.7 mₑ. At the edge's own wavevector, the next band lies 0.16 eV higher. Among the states within 0.1 eV of the edge, that vertical distance falls to about 0.06 eV.", "Holes, whose edge lies at Γ: 2.17 mₑ at 4° from b, 18.0 at 11° from the normal to the bc plane and 280 normal to the ab plane, with a harmonic mean of 5.76. Their density-of-states mass, with all bands and valleys, is 6.27 mₑ. At the edge's own wavevector, the next band lies 0.46 eV lower. Among the states within 0.1 eV of the edge, that vertical distance falls to about 0.33 eV.", "HSE06 puts the conduction bottom at zone-boundary point k = (0, 0.5, −0.5), so the electrons' masses may differ from these.", "The remaining notes are on the crystal's structure and ground state.", "Its volume ends 6% smaller than in the measured structure from which it began. The calculation leaves out thermal and zero-point expansion."], "on_the_method": {"known_error": "We have no test on crystals of molecules or on bands as narrow as its electrons' and holes', whose masses depend strongly on the functional, and whose real carriers often hop as small polarons."}}, "run_times": {"this_property": ["r²SCAN+rVV10 single point with band energies, 5 runs (51 atoms, 24 k-points): from 8 s (bands at 1 k-point) to 51 s (bands at 320 k-points) on 16 vCPUs, summing to 2.8 min.", "BoltzTraP2, band interpolation and Boltzmann transport (51 atoms, 5 bands, 321 irreducible k-points): 3 s on 4 vCPUs (AMD EPYC).", "Together these used 45 vCPU-minutes."]}}